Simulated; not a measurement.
{"formula": "C12H24N6O6S4", "space_group": "P-1", "property": "orbital make-up of the electronic states", "method": {"name": "r²SCAN+rVV10, with Löwdin's projections of the states", "program": "our DFT code", "known_error": "In our tests on 61 crystals, our DFT code and VASP agreed within 0.05 eV on a centre and 1 point on a share nine times in ten, but another choice of orbitals often changes a share by 10 to 60% of itself, and typically moves a centre by 0.1 eV, or by 0.3 for an early metal's d and 0.7 for a metal's p."}, "notes": ["Our DFT code projects the states on free atoms' orbitals, made orthogonal by Löwdin's method, and our own script averages over energy, so counts and shares are approximate.", "A shell's centre is the mean energy of the middle 80% of its filled states, over all its element's atoms, and its marks are the means around their 10% and 90% points. Its count includes its share of the bonds, so a formally empty shell has one too.", "Energies are from the valence-band top, and states are counted down to −12 eV. A shell may have gaps between its marks, so its centre is a mean and needn't be a level. Weight in a distant band can pull a mark far out, and the centre too.", "The shares of the highest filled and the lowest empty state are means over any states that are degenerate with them. Those within 0.3 eV can differ, since a flatter band nearby can outweigh that state.", "The rest of the states lies in shells that aren't named, such as most elements' outer s, or in no orbital, as between the atoms.", "The remaining notes are on the crystal's structure and ground state.", "In a crystal of molecules, the gap in r²SCAN+rVV10 was typically 35 to 45% narrower than by G₀W₀ in our tests."], "caution": "Some of these results are doubtful; see the notes after them.", "values": {"filled_shells": {"C 2p": {"electrons_per_atom": 2.7, "centre_eV": -5.08, "lower_mark_eV": -8.9, "upper_mark_eV": -1.4}, "H 1s": {"electrons_per_atom": 0.6, "centre_eV": -6.84, "lower_mark_eV": -10.2, "upper_mark_eV": -3.3}, "O 2p": {"electrons_per_atom": 4.9, "centre_eV": -3.59, "lower_mark_eV": -7.4, "upper_mark_eV": -1.6}, "N 2p": {"electrons_per_atom": 4.2, "centre_eV": -5.68, "lower_mark_eV": -10.1, "upper_mark_eV": -1.2}, "S 3p": {"electrons_per_atom": 2.6, "centre_eV": -4.44, "lower_mark_eV": -7.9, "upper_mark_eV": -0.9}}, "shares_within_0.3_eV_of_the_valence_band_top_percent": {"C 2p": 80, "S 3p": 15, "N 2p": 2, "O 2p": 1, "the rest": 1}, "shares_within_0.3_eV_of_the_conduction_band_bottom_percent": {"C 2p": 73, "S 3p": 20, "H 1s": 1, "the rest": 6}, "shares_of_the_highest_filled_state_percent": {"C 2p": 79, "S 3p": 17, "N 2p": 2, "O 2p": 1, "the rest": 1}, "shares_of_the_lowest_empty_state_percent": {"C 2p": 72, "S 3p": 19, "H 1s": 2, "the rest": 7}}, "structure": {"cell": {"a": 7.217, "b": 7.521, "c": 10.811, "alpha": 96.49, "beta": 99.51, "gamma": 118.31}, "sites": [["C", "2i", 0.0163, 0.4674, 0.1645], ["C", "2i", 0.0463, 0.5678, 0.0603], ["C", "2i", 0.0983, 0.7425, 0.8782], ["C", "2i", 0.3476, 0.2627, 0.8593], ["C", "2i", 0.405, 0.1526, 0.3658], ["C", "2i", 0.4789, 0.4897, 0.9272], ["H", "2i", 0.0746, 0.5435, 0.2648], ["H", "2i", 0.1433, 0.8559, 0.8196], ["H", "2i", 0.138, 0.1781, 0.3668], ["H", "2i", 0.1493, 0.8795, 0.3783], ["H", "2i", 0.1894, 0.1864, 0.8822], ["H", "2i", 0.3041, 0.8292, 0.6322], ["H", "2i", 0.3091, 0.5991, 0.6409], ["H", "2i", 0.3691, 0.4051, 0.3592], ["H", "2i", 0.3665, 0.4362, 0.1001], ["H", "2i", 0.3877, 0.8746, 0.3734], ["H", "2i", 0.3904, 0.5686, 0.8973], ["H", "2i", 0.4351, 0.1821, 0.8867], ["O", "2i", 0.1645, 0.3164, 0.648], ["O", "2i", 0.1662, 0.9924, 0.6424], ["O", "2i", 0.502, 0.3113, 0.656], ["N", "2i", 0.2935, 0.2513, 0.3583], ["N", "2i", 0.3057, 0.9534, 0.3713], ["N", "2i", 0.3857, 0.7501, 0.6345], ["S", "2i", 0.1712, 0.8214, 0.0439], ["S", "2i", 0.2914, 0.2187, 0.6888]], "relaxed_in": "r²SCAN+rVV10", "starting_structure": "a measured one from the Crystallography Open Database"}, "ground_state": {"method": "r²SCAN+rVV10", "program": "our DFT code", "energy_above_hull_meV_per_atom": 119, "magnetic_order": "none"}, "notes_on_the_results": {"notes": ["What a shell has below the lowest energy that is counted, as in the 2s bands of N, O and F, is left out, so its count can be short. That limit may run through a band here, so the marks and centres of H 1s and N 2p may depend on it."]}, "run_times": {"this_property": ["Our DFT code, r²SCAN+rVV10 single point with density of states (52 atoms, 48 k-points, 486-point k-mesh for the density of states): 2.2 min on 16 vCPUs (AMD EPYC)."]}}